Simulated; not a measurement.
{"series": "The resistivity of foreign atoms on the Pt site of Pt", "what_changes": "the foreign element", "about": "These values are gathered from the members' own records, and the series may have further members that aren't given here. A pair of members is compared in the methods that have both. The methods disagree on it if two put it in opposite orders, each by more than any stated margin, and it's otherwise too close to tell if one is within that margin. Signs are counted likewise. A percentage is null where the mean size is within the margin. Agreement between methods doesn't show that they're right.", "quantities": [{"quantity": "the added resistivity in the dilute limit, in µΩ·cm per at.%, as a mean over directions", "methods_and_checks": ["The cold residual resistivity of a lone relaxed defect, by plane-wave PAW DFT, with no spin–orbit coupling. This method passed its lab check on elemental metals. The main method differed from the measured residual resistivities of 67 solutes and vacancies, in 12 elemental metals, by 30% on average, where our limit for passing is 35%. The 6 vacancies were off by a factor of 1.6 on average (5 too high), and the 12 solutes in cobalt by a factor of 1.6 on average (11 too low). The worst was a magnetic solute, too low by a factor of 4.9 in r²SCAN, but within a quarter in three other functionals. The main method differed from 6 less certain values, among them Ru's only two, by a factor of 2.3 on average. We found no measurement for Rh, Ir or a compound."], "members": [{"member": "H bound to a vacancy on the Pt site"}, {"member": "B bound to a vacancy on the Pt site"}, {"member": "C bound to a vacancy on the Pt site"}, {"member": "N beside a vacancy on the Pt site"}, {"member": "O bound to a vacancy on the Pt site"}, {"member": "F"}, {"member": "Mg"}, {"member": "Al"}, {"member": "Si"}, {"member": "P bound to a vacancy on the Pt site"}, {"member": "S bound to a vacancy on the Pt site"}, {"member": "Cl bound to a vacancy on the Pt site"}, {"member": "Ar"}, {"member": "Ti"}, {"member": "V"}, {"member": "Cr"}, {"member": "Mn"}, {"member": "Fe"}, {"member": "Co"}, {"member": "Ni"}, {"member": "Cu"}, {"member": "Zn"}, {"member": "Ga"}, {"member": "Ge"}, {"member": "Zr"}, {"member": "Nb"}, {"member": "Mo"}, {"member": "Ru"}, {"member": "Rh"}, {"member": "Pd"}, {"member": "Ag"}, {"member": "In"}, {"member": "Sn"}, {"member": "Sb"}, {"member": "Hf"}, {"member": "Ta"}, {"member": "W"}, {"member": "Re"}, {"member": "Ir"}]}]}